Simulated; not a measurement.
{"material": "Zn(0001) on HfSi(111) (FeB structure)", "family": "metal films on silicides and a germanide", "design": {"metal": "Zn(0001)", "substrate": "HfSi(111)"}, "interface": "Zn(0001) on HfSi(111) (FeB structure)", "metal_structure": "hcp", "model": "A clean film on a clean face, at 0 K. It is strained to a common cell with at least six of its atoms to a layer, and never to a smaller one or a multiple of that, even where the two lattices match, so it usually meets the face at many different sites. The work of adhesion is the work to part them, or twice the metal's surface energy if that is less. The contact angle follows from it by the Young–Dupré equation.", "method": "r²SCAN+rVV10 with PAW at 450 eV, in the DFT code. The learned potential PET-MAD searched for the face's reconstruction and the film's placing, and DFT relaxed the lowest that it found, with the ceramic's lower half held and the film's outer layers rigid. There is no dipole correction. The metal's surface energy is for the film's own strain, by r²SCAN+rVV10, with its own PAW datasets and a smooth cutoff centred on 360 eV. The crystal was strained in the plane as the film is, and its planes' spacing was relaxed. A slab of eight such planes, with one cell in the plane and so no room to reconstruct, was relaxed, and counted from that crystal. With no strain that method gives 0.58 J/m², against 0.58 at 450 eV in the DFT code. Each material's crystal, the ceramic's surface energy and an insulator's band edges were calculated once beforehand, and aren't among this design's timed runs. The crystals and edges are from the DFT code, and a surface energy whose method isn't given above is from the DFT code.", "check_against_measurements": {"summary": "No measurement of wetting was found for these crystals, so the values are unchecked. On insulating oxides and halides, the same method's changes were 0.73 J/m² off, against 0.84 for predicting none.", "properties": {}}, "caution": "Some of these results are doubtful; see the notes after them.", "work_of_adhesion_J_per_m2": 1.02, "work_to_part_J_per_m2": 2.05, "work_to_part_before_sides_relax_J_per_m2": 2.94, "work_to_part_by_PET_MAD_J_per_m2": 1.93, "given_back_as_sides_relax_J_per_m2": {"film": 0.75, "ceramic": 0.14}, "contact_angle_degrees": 0, "metal_surface_energy_J_per_m2": 0.51, "ceramic_surface_energy_mean_of_both_faces_J_per_m2": 2.16, "first_layer_above_highest_ceramic_atom_angstrom": 1.57, "first_layer_to_nearest_ceramic_atom": {"Zn–Si": {"least_angstrom": 2.43, "mean_angstrom": 2.76, "film_atoms": 18, "film_atoms_near_the_least": 14, "near_means_within_angstrom": 0.35}, "Zn–Hf": {"least_angstrom": 2.81, "mean_angstrom": 3.16, "film_atoms": 18, "film_atoms_near_the_least": 14, "near_means_within_angstrom": 0.35}}, "in_the_top_angstrom_of_a_cell_of_the_bare_face": "2 Si and 1 Hf", "area_angstrom2": 96.5, "film_principal_strains": [-0.0436, -0.0556], "angle_as_laid_between_film_shortest_in_plane_bond_and_face_shortest_repeat_degrees": 30.1, "k_mesh": [3, 2, 1], "crystals": ["HfSi is indexed in Pnma, with a = 6.851 Å, b = 3.763 Å, c = 5.215 Å, as DFT relaxed it. It started from the Crystallography Open Database's entry 1538648, which PET-MAD relaxed first."], "structure_relaxed_by_PET_MAD": {"cell_angstrom": [[-6.005, -6.171, 0.0], [9.629, -6.171, 0.0], [0.0, 0.0, 28.406]], "elements": ["Si", "Si", "Hf", "Hf", "Si", "Si", "Hf", "Hf", "Hf", "Hf", "Si", "Si", "Hf", "Hf", "Si", "Si", "Si", "Si", "Hf", "Hf", "Si", "Si", "Hf", "Hf", "Hf", "Hf", "Si", "Si", "Hf", "Hf", "Si", "Si", "Si", "Si", "Hf", "Hf", "Si", "Si", "Hf", "Hf", "Hf", "Hf", "Si", "Si", "Hf", "Hf", "Si", "Si", "Zn", "Zn", "Zn", "Zn", "Zn", "Zn", "Zn", "Zn", "Zn", "Zn", "Zn", "Zn", "Zn", "Zn", "Zn", "Zn", "Zn", "Zn", "Zn", "Zn", "Zn", "Zn", "Zn", "Zn", "Zn", "Zn", "Zn", "Zn", "Zn", "Zn", "Zn", "Zn", "Zn", "Zn", "Zn", "Zn", "Zn", "Zn", "Zn", "Zn", "Zn", "Zn", "Zn", "Zn", "Zn", "Zn", "Zn", "Zn", "Zn", "Zn", "Zn", "Zn", "Zn", "Zn", "Zn", "Zn", "Zn", "Zn", "Zn", "Zn", "Zn", "Zn", "Zn", "Zn", "Zn", "Zn", "Zn", "Zn", "Zn", "Zn", "Zn", "Zn"], "positions_angstrom": [[7.946, -6.635, 5.5], [0.129, -6.635, 5.5], [5.417, -6.134, 6.208], [-2.4, -6.134, 6.208], [5.058, -10.811, 6.098], [3.246, -4.64, 6.098], [-2.455, -2.816, 6.578], [-0.644, -8.987, 6.578], [0.598, -4.265, 6.808], [2.41, -10.435, 6.808], [4.524, -8.578, 6.83], [2.712, -2.407, 6.83], [2.326, -7.006, 7.178], [0.514, -0.835, 7.178], [7.59, -6.695, 7.841], [-0.227, -6.695, 7.841], [-1.606, -4.717, 8.232], [6.211, -4.717, 8.232], [-4.214, -4.425, 8.848], [3.603, -4.425, 8.848], [3.197, -9.064, 8.978], [1.386, -2.893, 8.978], [5.404, -7.248, 9.264], [-2.412, -7.248, 9.264], [-1.198, -2.433, 9.553], [0.611, -8.598, 9.561], [2.803, -6.829, 9.822], [-5.006, -6.821, 9.826], [0.609, -5.274, 9.99], [2.416, -11.442, 9.973], [-1.99, -4.945, 10.612], [5.828, -4.933, 10.604], [6.249, -9.182, 10.992], [4.426, -3.002, 11.0], [3.653, -8.854, 11.623], [1.825, -2.669, 11.64], [-0.384, -1.132, 11.784], [1.438, -7.31, 11.819], [-4.185, -5.518, 12.055], [3.639, -5.521, 12.019], [6.631, -6.861, 12.33], [-1.195, -6.863, 12.364], [1.048, -5.076, 12.709], [2.843, -11.23, 12.656], [-1.188, -3.557, 12.771], [0.606, -9.717, 12.777], [5.754, -9.319, 13.348], [3.896, -3.189, 13.358], [0.867, -14.056, 15.022], [-0.868, -11.353, 14.525], [-1.759, -13.581, 14.058], [-1.116, -15.305, 15.975], [-2.826, -9.36, 16.082], [-3.325, -11.644, 14.944], [-3.094, -15.666, 14.544], [1.625, -11.709, 14.821], [-3.565, -7.392, 14.133], [-4.863, -9.522, 14.591], [-4.628, -13.687, 14.452], [0.536, -9.695, 15.935], [-5.094, -5.552, 15.389], [-6.313, -7.464, 14.306], [-6.242, -11.769, 14.925], [-1.041, -7.94, 14.999], [-7.116, -9.636, 15.853], [-8.745, -11.264, 14.586], [0.771, -11.384, 18.103], [-1.118, -9.618, 18.122], [-1.674, -11.909, 17.014], [-2.339, -14.179, 18.145], [-2.938, -7.773, 18.182], [-3.553, -10.411, 18.266], [-4.177, -12.696, 17.129], [1.31, -8.798, 18.238], [-4.882, -6.178, 18.104], [-5.191, -8.589, 17.284], [-5.982, -11.018, 17.95], [-6.595, -13.388, 17.382], [2.985, -10.462, 17.109], [-7.116, -6.874, 16.985], [-7.696, -9.16, 18.28], [-8.476, -11.586, 17.201], [0.098, -13.708, 17.541], [-10.18, -9.943, 18.301], [1.109, -12.671, 20.536], [-0.697, -10.957, 20.536], [-1.295, -13.357, 20.536], [-1.893, -15.757, 20.536], [-2.503, -9.243, 20.536], [-3.101, -11.643, 20.536], [-3.699, -14.043, 20.536], [1.708, -10.272, 20.536], [-4.309, -7.529, 20.536], [-4.907, -9.929, 20.536], [-5.505, -12.329, 20.536], [-0.098, -8.558, 20.536], [-6.115, -5.815, 20.536], [-6.713, -8.215, 20.536], [-7.311, -10.614, 20.536], [-1.904, -6.844, 20.536], [-9.117, -8.9, 20.536], [-9.716, -11.3, 20.536], [0.707, -11.3, 22.906], [-1.099, -9.586, 22.906], [-1.698, -11.986, 22.906], [-2.296, -14.386, 22.906], [-2.905, -7.872, 22.906], [-3.504, -10.272, 22.906], [-4.102, -12.672, 22.906], [1.305, -8.9, 22.906], [-4.711, -6.158, 22.906], [-5.31, -8.558, 22.906], [-5.908, -10.957, 22.906], [-6.506, -13.357, 22.906], [3.111, -10.614, 22.906], [-7.116, -6.844, 22.906], [-7.714, -9.243, 22.906], [-8.312, -11.643, 22.906], [0.109, -13.7, 22.906], [-10.118, -9.929, 22.906]]}, "structure_relaxed_by_DFT": {"cell_angstrom": [[-6.005, -6.171, 0.0], [9.629, -6.171, 0.0], [0.0, 0.0, 28.406]], "elements": ["Si", "Si", "Hf", "Hf", "Si", "Si", "Hf", "Hf", "Hf", "Hf", "Si", "Si", "Hf", "Hf", "Si", "Si", "Si", "Si", "Hf", "Hf", "Si", "Si", "Hf", "Hf", "Hf", "Hf", "Si", "Si", "Hf", "Hf", "Si", "Si", "Si", "Si", "Hf", "Hf", "Si", "Si", "Hf", "Hf", "Hf", "Hf", "Si", "Si", "Hf", "Hf", "Si", "Si", "Zn", "Zn", "Zn", "Zn", "Zn", "Zn", "Zn", "Zn", "Zn", "Zn", "Zn", "Zn", "Zn", "Zn", "Zn", "Zn", "Zn", "Zn", "Zn", "Zn", "Zn", "Zn", "Zn", "Zn", "Zn", "Zn", "Zn", "Zn", "Zn", "Zn", "Zn", "Zn", "Zn", "Zn", "Zn", "Zn", "Zn", "Zn", "Zn", "Zn", "Zn", "Zn", "Zn", "Zn", "Zn", "Zn", "Zn", "Zn", "Zn", "Zn", "Zn", "Zn", "Zn", "Zn", "Zn", "Zn", "Zn", "Zn", "Zn", "Zn", "Zn", "Zn", "Zn", "Zn", "Zn", "Zn", "Zn", "Zn", "Zn", "Zn", "Zn", "Zn"], "positions_angstrom": [[7.946, -6.635, 5.5], [0.129, -6.635, 5.5], [5.417, -6.134, 6.208], [-2.4, -6.134, 6.208], [5.058, -10.811, 6.098], [3.246, -4.64, 6.098], [-2.455, -2.816, 6.578], [-0.644, -8.987, 6.578], [0.598, -4.265, 6.808], [2.41, -10.435, 6.808], [4.524, -8.578, 6.83], [2.712, -2.407, 6.83], [2.326, -7.006, 7.178], [0.514, -0.835, 7.178], [7.59, -6.695, 7.841], [-0.227, -6.695, 7.841], [-1.606, -4.717, 8.232], [6.211, -4.717, 8.232], [-4.214, -4.425, 8.848], [3.603, -4.425, 8.848], [3.197, -9.064, 8.978], [1.386, -2.893, 8.978], [5.404, -7.248, 9.264], [-2.412, -7.248, 9.264], [-1.196, -2.437, 9.541], [0.615, -8.602, 9.55], [2.808, -6.825, 9.813], [-5.001, -6.818, 9.819], [0.607, -5.276, 9.977], [2.415, -11.444, 9.962], [-1.995, -4.95, 10.613], [5.824, -4.938, 10.602], [6.24, -9.178, 11.002], [4.423, -2.991, 11.008], [3.638, -8.854, 11.623], [1.813, -2.67, 11.637], [-0.391, -1.133, 11.763], [1.439, -7.307, 11.807], [-4.196, -5.513, 12.05], [3.63, -5.514, 12.002], [6.628, -6.867, 12.329], [-1.183, -6.858, 12.363], [1.05, -5.075, 12.7], [2.831, -11.238, 12.654], [-1.181, -3.554, 12.755], [0.609, -9.721, 12.761], [5.745, -9.327, 13.368], [3.895, -3.19, 13.362], [0.903, -14.07, 15.004], [-0.872, -11.37, 14.489], [-1.784, -13.596, 14.03], [-1.071, -15.328, 15.978], [-2.761, -9.406, 16.084], [-3.338, -11.647, 14.907], [-3.076, -15.712, 14.552], [1.618, -11.711, 14.814], [-3.562, -7.411, 14.069], [-4.86, -9.518, 14.616], [-4.593, -13.73, 14.452], [0.492, -9.713, 15.942], [-5.013, -5.599, 15.484], [-6.266, -7.437, 14.264], [-6.152, -11.765, 14.901], [-1.034, -7.914, 14.989], [-7.113, -9.665, 15.856], [-8.694, -11.309, 14.548], [0.779, -11.365, 18.103], [-1.115, -9.593, 18.204], [-1.685, -11.836, 16.983], [-2.356, -14.132, 18.105], [-2.952, -7.741, 18.16], [-3.561, -10.39, 18.275], [-4.212, -12.637, 17.106], [1.313, -8.771, 18.217], [-4.925, -6.173, 18.132], [-5.184, -8.6, 17.255], [-6.018, -11.016, 18.096], [-6.613, -13.362, 17.399], [2.974, -10.446, 17.074], [-7.122, -6.881, 16.942], [-7.723, -9.144, 18.266], [-8.515, -11.558, 17.176], [0.073, -13.671, 17.556], [-10.21, -9.927, 18.324], [1.104, -12.671, 20.526], [-0.702, -10.957, 20.526], [-1.3, -13.356, 20.526], [-1.899, -15.756, 20.526], [-2.508, -9.243, 20.526], [-3.106, -11.642, 20.526], [-3.705, -14.042, 20.526], [1.702, -10.271, 20.526], [-4.314, -7.528, 20.526], [-4.912, -9.928, 20.526], [-5.511, -12.328, 20.526], [-0.104, -8.557, 20.526], [-6.12, -5.814, 20.526], [-6.719, -8.214, 20.526], [-7.317, -10.614, 20.526], [-1.91, -6.843, 20.526], [-9.123, -8.9, 20.526], [-9.721, -11.3, 20.526], [0.701, -11.3, 22.896], [-1.105, -9.586, 22.896], [-1.703, -11.985, 22.896], [-2.301, -14.385, 22.896], [-2.911, -7.871, 22.896], [-3.509, -10.271, 22.896], [-4.107, -12.671, 22.896], [1.3, -8.9, 22.896], [-4.717, -6.157, 22.896], [-5.315, -8.557, 22.896], [-5.913, -10.957, 22.896], [-6.512, -13.356, 22.896], [3.106, -10.614, 22.896], [-7.121, -6.843, 22.896], [-7.719, -9.243, 22.896], [-8.318, -11.642, 22.896], [0.103, -13.699, 22.896], [-10.124, -9.928, 22.896]]}, "work_of_adhesion_is_capped": "The calculated work to part is larger than the metal's own work of cohesion, so the work of adhesion is the latter. The work to part is the interface's, and a margin of under about 0.1 J/m² doesn't settle which would break first.", "notes_on_the_results": {"warnings": ["The first layer's atoms have moved sideways against one another by 1.0 Å in rms, so that layer has turned or rearranged under the rest of the film, and the results are for that structure. In PET-MAD this placing takes 1.93 J/m² to part, against a median of 1.91 for all 16.", "The first layer has been pulled out of shape. For 1 of its 18 Zn, the nearest atom of the film's other layers is 3.77 Å away, against 2.77 Å as it was laid. Parting the film just behind that layer wasn't calculated.", "Relaxed from where they part, the two sides would give 2.40 J/m². The work to part is less, since a side lies lower when it's relaxed as it was first made.", "To fit the cell, the film's area is reduced by over 5%. The metal's surface energy is that strained film's. The comparison with measurements used unstrained ones, so it doesn't test this one.", "The work to part, the contact angle and any cap on the work of adhesion are the strained film's too. A thick film or a drop would shed the strain, and its values would need a less strained cell.", "In every placing that PET-MAD tried, some atom left its layer, so this interface is not abrupt."]}, "run_times": ["search of a film's placings with PET-MAD (120 atoms): 180 s on 16 vCPUs (Intel Xeon).", "r²SCAN+rVV10 relaxation of a slab, 5 runs (48 to 120 atoms): 53 to 585 s each on 16 vCPUs (AMD EPYC).", "r²SCAN+rVV10 relaxation of a metal's crystal and slab, 2 runs (2 to 8 atoms): 37 to 53 s each on 16 vCPUs (Intel Xeon)."]}